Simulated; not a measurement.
{"formula": "YNi4Al", "space_group": "Cmmm", "property": "optical response and colour of a metal", "method": {"name": "r²SCAN", "program": "dft", "known_error": "In our tests on 21 metals, its reflectance near 633 nm missed the measured one by 4 percentage points in the median, but by 19 to 28 in copper, TiN and AuAl₂, and in an earlier test by 38 in VN."}, "notes": ["The spectrum is that of independent particles, without local fields or spin–orbit coupling. The free electrons' damping isn't calculated, but taken as 0.1 eV. The transitions between bands are smeared by 0.1 eV, and their lifetimes, which would smooth peaks and dips, are left out.", "A reflectance is a flat surface's at normal incidence, and the colour is that of its mirror reflection in daylight. They and ε are means over polarisations. The film is free-standing and has that mean ε, and the sunlight is AM1.5G. The sphere is far smaller than the wavelength, and a value for a range is a mean over photon energy.", "The lowest plasmon is taken as the first energy at which ε₁ rises through zero with an ε₂ under 2, or under 5 if that zero is sharp. The strongest peak of energy loss can lie far higher. Over 8 eV ε₁ often grazes zero, so the plasmon can be many eV wide, and another zero could have counted. Its energy hasn't been tested against measurement."], "values": {"unscreened_plasma_energy_of_free_electrons_eV": 4.01, "least_unscreened_plasma_energy_over_polarisations_eV": 3.85, "polarisation_of_plasmon_and_onset": "none, as they are those of the mean ε", "lowest_plasmon_eV": 14.49, "interband_onset_eV": null, "reflectance_percent": {"450 nm": 55, "550 nm": 62, "633 nm": 63, "650 nm": 64}, "permittivity_at_633_nm": {"ε1": -7.4, "ε2": 18}, "interband_ε2": {"0.5 eV": 84, "0.75 eV": 58, "1 eV": 42, "1.25 eV": 31, "1.5 eV": 24, "2 eV": 18, "3 eV": 10, "5 eV": 6.2}, "plasmonic_quality_−ε1/ε2_at_633_nm": 0.41, "colour_CIELAB": {"L*": 82, "a*": -1, "b*": 6, "C*": 6}, "sunlight_absorbed_by_an_opaque_piece_percent": 35, "daylight_through_a_10_nm_film_percent": 26, "width_of_hyperbolic_range_eV": 0.0, "absorption_of_a_small_sphere_in_water_um2_per_um3": {"400 to 700 nm": 21, "700 to 1350 nm": 4.6}, "mean_interband_ε2_from_800_to_2500_nm": 45}, "structure": {"cell": {"a": 4.975, "b": 8.381, "c": 3.979}, "sites": [["Y", "2a", 0, 0, 0], ["Ni", "4f", 0.25, 0.25, 0.5], ["Ni", "4i", 0, 0.3313, 0], ["Al", "2c", 0.5, 0, 0.5]], "relaxed_in": "r²SCAN", "starting_structure": "a guess, made by putting other elements into another crystal's structure, and relaxing or resizing it with learned potentials"}, "ground_state": {"method": "r²SCAN", "program": "dft", "energy_above_hull_meV_per_atom": 0, "magnetic_order": "none"}, "notes_on_the_results": {"notes": ["The free electrons' plasma energy is 4.01 eV (3.9 along a, 4.0 along b and 4.2 along c). With the transitions between bands, the lowest plasmon lies at 14.49 eV, where the mean ε₁ rises through zero and ε₂, with the free electrons' part, is 1.1.", "The mean ε₂ of the transitions between bands is already over 1 at 0.3 eV, the lowest energy that is looked at, so no onset is given. A clear window, in which it stays under 1 just above the plasmon, is looked for only where the plasmon lies under 5 eV.", "At 633 nm, by axis, ε is −12 + 16i along a, 0.51 + 23i along b and −11 + 15i along c. Depending on the polarisation, it reflects 68% along a, 56% along b and 66% along c, a contrast of 12 points.", "The absorption of a small sphere of it in water has no strong, clear peak between 0.5 and 5 eV, but rises to 82 μm² per μm³ by 5 eV. The sphere's plasmon needs ε₁ near −3.5 and a small ε₂.", "From 6.35 eV to 8 eV, the highest that is looked at, ε₁ is negative for one polarisation and positive for another, and that is the widest of several such stretches. But to count as hyperbolic it has to be larger in size than ε₂ in both, and no such range is 0.05 eV wide. Within that stretch it comes nearest at 6.96 eV, where ε is −0.48 + 3.9i along a, −1.3 + 3.2i along b and 1.3 + 3.5i along c."]}, "run_times": {"this_property": ["r²SCAN single point with independent-particle optics (6 atoms, 756 k-points, 96 bands, k·p interpolation between the k-points): 90 s on 4 vCPUs (AMD EPYC)."]}}